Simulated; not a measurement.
{"step": "MoO2Br2* → MoO2Br* + Br*", "covered_by": "Al*, 6 in the cell, or 5.4 a nm²", "face": "Mo(321)", "about": "Part of a network of reactions for the thermal atomic layer deposition of Mo on itself. The slab was cut from the crystal at rev-vdW-DF2's lattice (a = 3.149 Å), and is 8.2 Å thick, with its lowest 45% of atoms held. It has narrow (110) terraces, between close-packed steps. In rev-vdW-DF2's tests of this slab with Cl, CO and an adatom, a finer k-mesh than the energies' moved an energy of adsorption by up to 0.02 eV (0.9%), a wider cell (where the site was the same) by 0.010 eV (0.5%), and more held layers by 0.007 eV (0.4%), where the percentages are of those energies' mean size.", "method": "Plane-wave PAW DFT in our DFT code. rev-vdW-DF2 made the structures and vibrations, from starts that learned potentials proposed, and r²SCAN+rVV10, optB88-vdW and RPBE are single points on those structures. optB88-vdW is close kin to rev-vdW-DF2, so their agreement shows little. RPBE has no dispersion, so it binds large fragments too weakly, to the slab and to each other. A star marks what is adsorbed. Energies are electronic, with no zero-point energy unless they say so. PET-MAD ran with D3 dispersion. The slab is Mo66, with its lowest 30 atoms held, in a cell of 1.11 nm² by 25 Å, with a dipole correction. Its k-mesh is 2×2 shifted for structures and 3×3 for energies, which are extrapolated from a Gaussian smearing of 0.2 eV. Each energy had a search for lower electronic states. rev-vdW-DF2's also tested for a magnet, and the other methods have spin only where it found one. In a bond or a structure the slab's atoms are marked (s) and the layer's (l), and z is from the slab's highest atom under the layer alone. Atoms count as bonded within 1.22 times the sum of their covalent radii plus 0.1 Å, and hollows of different stacking aren't told apart. Wavenumbers are with the slab held still, so by the reduced mass the stretch of a bond to one of its atoms is too low, by up to about half where that atom is much the lighter. The layer is held still too, so the stretch of a heavy atom's bond to one of its light atoms can be several times too low. The layer serves as the surface. Its atoms stay near their places in the lowest arrangement found in which all touch the slab, and none of the slab's moves by over about 1.8 Å. Each energy is taken against that layer alone. Whatever the equation names is added to the whole layer. Whether such a layer would form, or last at a process's temperature, isn't tested here. Each reactant and product is at its lowest found, in a cell of its own with the whole layer.", "the_layer_alone_in_rev-vdW-DF2": {"copies_by_their_bonds": {"Al to 6 Mo": 6}, "contacts_of_bonding_length_between_copies": {"Al–Al": 6}}, "search": "The learned potential PET-MAD began 18 scans and 40 guesses with the bonds half made, and refined the lowest. DFT tried 2 of its lowest paths, and a lower one may exist. Moves between sites are taken to be faster than the step.", "known_errors": ["Against 15 barriers of small molecules on Ru, Rh, Ir and NiAl, derived from measurements (three are those of functionals that match molecular beams, one of them RPBE), the mean absolute error was 0.41 eV (46% of the mean size) in rev-vdW-DF2, 0.50 (55%) in r²SCAN+rVV10, 0.35 (39%) in optB88-vdW and 0.16 (18%) in RPBE. On average rev-vdW-DF2 put the 7 from the gas 0.56 eV (77%) too low, the 5 splittings on the surface 0.29 eV (31%) too low and the 3 recombinations 0.28 eV (22%) too high. In rev-vdW-DF2, 29 differences between them of over 0.2 eV (0.87 on average) were 58% off, and 86% had the right sign. So rev-vdW-DF2 missed our pass mark (0.2 eV and 25%, with differences under 50% off and 85% right in sign). RPBE met it. Trends between faces are barely tested. No measured case had a halogen, a precursor or a large ligand, or was on Mo or a silicide.", "In all 26 whole reactions that were checked against tabulated enthalpies (of metal halides, carbonyls and RuO₄), all four methods put the way from the gaseous precursor to the film too far uphill, by a mean 1.6 to 1.9 eV a molecule (47% to 57% of the mean size). Their spread doesn't show this error, and how it's shared among the steps is unknown.", "That check is of clean faces. Among spectators only two values were checked, water's binding among O on Ru and CO's barrier to burning among O on Rh (with 0.44 of a layer, against the measured 0.5), and the mean absolute error was 0.18 eV (20% of the mean size) in rev-vdW-DF2, 0.33 (37%) in r²SCAN+rVV10, 0.18 (21%) in optB88-vdW and 0.27 (30%) in RPBE. These are too few for a pass.", "A lower arrangement may exist. A fragment that is no step's reactant has seldom had such a start.", "Of 161 random states and tops on covered faces, a search twice as long from another seed found one lower by over 0.1 eV for 29 (18%), by 1.12 eV at most, and only a higher one for 25. It found one for 1 of the 2 that had none.", "In 14 random cases with no spin in the narrower cells, VASP's r²SCAN+rVV10 gave the saddles' heights over their two ends within 0.008 eV of this program's on average (1.0% of their mean size), and 0.04 eV at worst."], "outcome": "The top is a saddle that was converged on DFT's forces, with a negative curvature along its mode. DFT relaxations from its two sides gave the structures before and after it. Those could stop at 0.05 eV/Å, so either may be a shelf and no true minimum.", "top_above_the_reactants_eV": {"covered": {"rev-vdW-DF2": 0.43, "r²SCAN+rVV10": 0.46, "optB88-vdW": 0.43, "RPBE": 0.45, "range": "0.03 eV, 7% of their mean size (0.03 eV without RPBE)"}}, "top_above_the_free_molecule_eV": {"covered": {"rev-vdW-DF2": -5.03, "r²SCAN+rVV10": -5.39, "optB88-vdW": -5.11, "RPBE": -2.83, "range": "2.56 eV, 56% of their mean size (0.36 eV without RPBE)", "signs": "agree"}}, "rates": {"about": "By transition-state theory, at kT/h over the highest in free energy of the top and the two sides, with no tunnelling, diffusion or count of equivalent paths. Where two fragments meet, a constant is per site, and is to be multiplied by both coverages. The adsorbate's atoms vibrate harmonically on a rigid slab, with imaginary modes and those under 50 cm⁻¹ raised to that, which understates the entropy of what is loosely bound. They leave out the layer's own vibrations and the entropy of its arrangements. The products apart have no energy here, so no rise to them is counted.", "°C": [200, 300, 400], "forward": {"rev-vdW-DF2_zero_point_change_to_the_top_eV": -0.02, "rev-vdW-DF2_prefactor_over_the_top_at_300_°C_per_s": "6.2e+12", "log10_rate_constant_per_s": {"rev-vdW-DF2": [8.4, 9.2, 9.7], "r²SCAN+rVV10": [8.0, 8.9, 9.5], "optB88-vdW": [8.4, 9.2, 9.7], "RPBE": [8.1, 8.9, 9.5], "range": [0.4, 0.3, 0.2], "range_without_RPBE": [0.4, 0.3, 0.2]}}, "from_the_gas": {"about": "Of an ideal gas that is trapped at every collision, and then either leaves or takes this step, on 15 sites a nm².", "collisions_per_site_and_s_at_10_Pa": [4800.0, 4300.0, 4000.0], "log10_chance_per_collision": {"rev-vdW-DF2": [0.0, 0.0, 0.0], "r²SCAN+rVV10": [0.0, 0.0, 0.0], "optB88-vdW": [0.0, 0.0, 0.0], "RPBE": [0.0, 0.0, 0.0], "range": [0.0, 0.0, 0.0], "range_without_RPBE": [0.0, 0.0, 0.0]}}}, "in_rev-vdW-DF2": {"apart": {"MoO2Br2*": "Mo to 2 Al and 4 Mo; Br to 2 Mo; Br to 1 Mo; O to 2 Al; O to 2 Al and 1 Mo"}, "along_the_path": {"before": {"eV_against_the_top_on_the_structures_mesh": -0.42, "parting_Mo1–Br3_Å": 2.58, "bonded": "Mo to 2 Al and 4 Mo; Br to 2 Mo; Br to 1 Mo; O to 2 Al; O to 2 Al and 1 Mo"}, "top": {"eV_against_the_top_on_the_structures_mesh": 0.0, "parting_Mo1–Br3_Å": 3.32, "bonded": "Mo to 2 Al and 4 Mo; Br to 2 Mo (×2); O to 2 Al; O to 2 Al and 1 Mo"}, "after": {"eV_against_the_top_on_the_structures_mesh": -0.47, "parting_Mo1–Br3_Å": 4.11, "bonded": "Mo to 3 Al and 3 Mo; Br to 2 Mo; Br to 3 Mo; O to 2 Al (×2)"}}, "at_the_top": {"bonds_to_the_slab_Å": {"Mo1–Mo(s)": [2.51, 2.74, 2.84, 3.21], "Mo1–Al(l)": [2.77, 3.22], "Br2–Mo(s)": [2.65, 2.85], "Br3–Mo(s)": [2.62, 2.9], "O4–Al(l)": [1.83, 1.86], "O5–Al(l)": [1.85, 1.9], "O5–Mo(s)": [2.41]}, "own_bonds_Å": {"Mo1–Br2": 2.68, "Mo1–O4": 2.08, "Mo1–O5": 2.11}, "bader_charge_e": -3.33, "bader_charges_e": {"Mo1": 0.81, "Br2": -0.51, "Br3": -0.54, "O4": -1.55, "O5": -1.53}, "work_function_eV": {"the_layer_alone": 4.58, "with_it": 4.51}, "wavenumbers_cm-1": "73i 48 56 82 110 139 145 149 171 244 354 423 438 461 539", "structure_Å": "Mo1 0.00 0.00 1.53; Br2 2.53 -0.13 2.40; Br3 -1.33 2.95 2.28; O4 -1.88 -0.68 2.10; O5 0.27 -2.09 1.52; Mo(s) -0.91 0.47 -0.76; Mo(s) 1.00 -1.46 -0.69; Mo(s) 0.13 2.87 0.10; Mo(s) 2.05 1.12 0.11; Al(l) -1.54 -2.28 1.20; Al(l) -3.17 -0.09 0.94; Mo(s) 4.05 -0.85 0.10; Mo(s) -1.89 4.76 0.09; Al(l) 0.85 -3.81 0.94"}}, "notes": ["The clean face's top is no saddle."], "doubts": ["Some of these results are doubtful; see the notes after them."], "notes_on_the_results": {"doubts": ["On PET-MAD 44 of 112 starts of MoO2Br2* broke up, so it may split as it lands. Its state is only the lowest that stayed whole.", "In rev-vdW-DF2 1 of 5 starts of MoO2Br2* on the clean face didn't stay as they were. The lowest of those became MoO2Br* + Br*, 0.12 eV below the given state, which may be short-lived.", "On PET-MAD 83 of 112 starts of MoO2Br2* on the clean face broke up, so it may split as it lands. Its state is only the lowest that stayed whole."]}, "run_times": ["a search for a fragment's layers with the learned potential PET-MAD (90 atoms): 1,869 s on 16 vCPUs (AMD EPYC).", "anneals by molecular dynamics, and relaxations with a learned potential, and not DFT (72 atoms): 137 s on one shared H100.", "relaxations with a learned potential, and not DFT (72 atoms): 1 s on one shared H100.", "rev-vdW-DF2 relaxation of a slab in our DFT code, 3 runs (72 atoms): 75 to 82 s each on 16 vCPUs (AMD EPYC, Intel Xeon).", "rev-vdW-DF2 single point on a slab in our DFT code, with a search for lower electronic states, 3 runs (72 to 77 atoms): 49 to 748 s each on 16 vCPUs (AMD EPYC, Intel Xeon).", "a search for a fragment's poses with the learned potential PET-MAD (77 atoms): 806 s on 16 vCPUs (Intel Xeon).", "a search for a step's saddles with the learned potential PET-MAD (77 atoms): 455 s on 16 vCPUs (Intel Xeon).", "rev-vdW-DF2 search for a saddle and its ends in our DFT code, with the learned potential PET-MAD choosing the steps (77 atoms): 677 s on 16 vCPUs (Intel Xeon).", "r²SCAN+rVV10 single point on a slab in our DFT code, with a search for lower electronic states, 2 runs (72 to 77 atoms): 114 to 398 s each on 16 vCPUs (AMD EPYC, Intel Xeon).", "optB88-vdW single point on a slab in our DFT code, with a search for lower electronic states, 2 runs (72 to 77 atoms): 66 to 67 s each on 16 vCPUs (AMD EPYC).", "RPBE single point on a slab in our DFT code, with a search for lower electronic states, 2 runs (72 to 77 atoms): 54 to 142 s each on 16 vCPUs (AMD EPYC, Intel Xeon).", "rev-vdW-DF2 force constants of an adsorbate by finite differences in our DFT code (77 atoms): 414 s on 16 vCPUs (AMD EPYC)."]}